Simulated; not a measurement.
{"material": "amorphous SiO₂/largely crystalline HfO₂ with an oxide layer of 50% Dy and 50% Nb", "family": "dipole layers between amorphous silica and largely crystalline hafnia", "design": {"dopant": "Dy", "codopant": "Nb", "share": 50}, "added_cations_1e14_per_cm2": {"Dy": 3.63, "Nb": 3.63}, "method": "Learned potentials made this structure. NEP89 quenched the two films, and PET-MAD relaxed them, and then, with every mass set to 25 u, melted the middle of the stack at 5000 K, held it at 3200 K for 4.5 ps, cooled it to 1400 K in 9 ps and then to 100 K, and relaxed it. r²SCAN in our DFT code at 500 eV (PAW, Γ point, dipole correction) then relaxed it for up to 12 steps, towards 0.12 eV/Å. Atoms tagged 0 stayed where the potentials put them, and those tagged 2 moved as one body. The undoped stacks' and crystalline oxides' values were calculated beforehand in our DFT code, with the same PAW files. A threshold shift is the vacuum step of a blank, which is the same stack with a layer of HfO₂, less this stack's. The learned potential is poor for open 4f shells, so it melted Y in place of Dy, and only the DFT relaxation tells the two apart. There Dy is trivalent, with its 4f electrons held in the core, so their levels are left out of the gap.", "check_against_measurements": "This method missed its check: for six elements, differences between mean shifts were 0.32 V off, where 0.25 was allowed and predicting no change gives 0.44. That supports a large change's direction, and not its size. The other quantities are unchecked. Measured with Dy alone, in other stacks: about −0.25 V from a 1 nm cap, of which an unknown share reached the interface (Van Elshocht et al., Journal of Vacuum Science and Technology B 27, 209, 2009). No measured shift was compared for Nb.", "limits": "There is no silicon channel, gate metal or fixed charge, and the layer was put at the interface by hand. The potentials have no explicit long-range electrostatics. PET-MAD's energies favour large dipoles more than r²SCAN's do, so it probably exaggerates differences between layers. The slab's free faces can set its gap. The melt's height is fixed by an assumed volume for each oxide, which the added thickness mostly repeats.", "note": "This is one small glass. Its step scatters from glass to glass by 0.6 to 1.2 V, depending on the layer, so only the mean of many is a prediction. A state's shares are as our DFT code divides it among the atoms, and another division would give other shares.", "caution": "Some of these results are doubtful; see the notes after them.", "zero_of_the_shifts": "The blank only adds HfO₂ to HfO₂, which should shift nothing, yet its vacuum step lies 0.26 ± 0.05 V from that of the stack with no layer, for an unknown cause. So the zero of these shifts is unsure by about that much, and those from the blank were mostly more negative than the measured ones.", "threshold_shift_of_all_cells_V": {"mean": -0.308, "standard_error": 0.074, "cells": 126, "mean_from_the_stack_with_no_layer": -0.041}, "r2SCAN": {"vacuum_step_hafnia_less_silica_eV": -1.331, "slab_gap_eV": 2.983, "highest_filled_state_shares": {"Si": 0.02, "O": 0.95, "Hf": 0.02, "Dy": 0.01, "Nb": 0.0}, "lowest_empty_state_shares": {"Si": 0.01, "O": 0.31, "Hf": 0.0, "Dy": 0.01, "Nb": 0.67}, "threshold_shift_V": -0.452, "largest_force_left_eV_per_angstrom": 0.378, "dopants": {"Dy": {"effective_coordination_number": 5.49, "oxygen_bond_angstrom": 2.252, "share_of_its_oxygens_on_Si": 0.37, "share_of_its_oxygens_on_Hf": 0.53}, "Nb": {"effective_coordination_number": 4.87, "oxygen_bond_angstrom": 1.929, "share_of_its_oxygens_on_Si": 0.28, "share_of_its_oxygens_on_Hf": 0.56}}, "Si_O_Si_bridges": 42, "oxygens_on_one_Si": 12, "O_O_bonds": 0}, "structure_from_the_learned_potentials": {"cell_angstrom": [10.5, 10.5, 30.0], "elements": "Si Si Si O O Si O Si O O O O O Si O Si O Si O O O Si O O Si O O O O O Si Si Si O Si Si O Si O O O O Si O Si O O O O O Si Si O O O Si Si O O O Si O O Si O O O O O O O O O O Hf O Hf Hf Hf O O Hf O O O O O O Hf Hf O Hf Hf O O Hf Hf O O Hf Hf Hf O O O Hf O Hf O Hf Hf O O O O O Hf O O Hf O O O O O O O O O O Hf O O O O O Hf O O Hf O O O Hf O Dy O O O Nb O O Nb O O O Dy O O O Dy Dy O Nb O O O Nb", "tags": "011111111000010101011101111100100011001111100111110000000001000010010111211122221121122112212122121221212111221211121122111121211211222121222221111111111111111111111111", "positions_angstrom": [[6.223, 4.49, 6.767], [6.323, 4.337, 9.853], [8.608, 2.694, 10.812], [3.511, 3.025, 12.388], [9.137, 6.454, 12.978], [1.599, 5.729, 10.795], [0.737, 5.243, 9.539], [10.445, 5.594, 13.524], [1.006, 5.513, 12.278], [4.187, 0.811, 6.117], [7.568, 8.087, 6.218], [6.368, 3.982, 8.295], [7.666, 4.291, 6.019], [3.102, 1.42, 17.051], [9.73, 7.758, 7.7], [4.144, 1.559, 12.146], [4.166, 2.169, 8.311], [9.849, 2.374, 13.532], [9.373, 4.705, 7.954], [8.71, 2.224, 12.341], [3.167, 0.604, 12.995], [1.602, 0.208, 12.882], [4.89, 8.663, 6.572], [1.416, 9.429, 13.827], [8.726, 7.788, 12.13], [5.883, 5.842, 10.014], [7.572, 7.472, 11.067], [6.925, 10.162, 11.085], [3.679, 10.112, 8.41], [10.27, 10.38, 7.427], [7.436, 0.095, 9.583], [9.988, 9.17, 8.441], [6.169, 7.696, 7.027], [6.127, 0.39, 8.592], [6.193, 7.397, 10.183], [4.116, 4.36, 11.679], [9.416, 6.224, 5.67], [9.2, 7.764, 6.165], [10.066, 3.161, 10.331], [3.022, 5.02, 10.667], [2.542, 3.197, 18.777], [5.64, 1.374, 12.81], [0.989, 8.725, 10.664], [8.571, 9.499, 9.118], [10.389, 3.931, 8.966], [4.956, 8.064, 10.924], [8.139, 1.53, 9.804], [7.717, 4.012, 10.588], [1.952, 7.389, 10.88], [10.04, 8.311, 11.296], [9.216, 4.729, 6.324], [3.746, 9.859, 6.79], [6.428, 7.874, 8.651], [5.076, 3.48, 6.162], [2.205, 9.547, 6.25], [0.645, 10.102, 6.094], [0.906, 2.618, 6.424], [0.977, 9.071, 9.061], [0.717, 1.18, 5.622], [5.213, 3.581, 10.744], [3.995, 2.358, 6.691], [5.842, 6.102, 6.729], [2.51, 2.918, 6.298], [4.596, 0.791, 9.073], [4.287, 0.957, 10.64], [0.59, 2.769, 8.044], [10.373, 3.712, 5.748], [1.506, 10.059, 11.37], [10.183, 8.895, 5.399], [4.802, 5.414, 16.855], [5.133, 9.072, 13.375], [4.507, 5.528, 12.699], [9.805, 4.532, 22.779], [0.557, 6.518, 14.726], [8.308, 4.08, 18.445], [7.08, 7.902, 18.418], [1.056, 0.396, 23.072], [6.305, 8.305, 24.169], [2.801, 3.058, 24.171], [6.305, 9.779, 22.78], [7.978, 10.449, 17.211], [9.864, 1.861, 20.424], [6.305, 1.806, 22.586], [1.197, 0.551, 20.795], [4.443, 0.648, 20.877], [4.553, 1.762, 24.544], [1.055, 1.767, 24.544], [4.55, 3.161, 20.387], [6.323, 2.087, 20.376], [9.805, 3.06, 24.172], [2.806, 9.782, 22.786], [9.702, 7.071, 20.389], [6.302, 3.057, 24.171], [1.031, 3.101, 20.834], [1.055, 7.015, 24.545], [9.808, 8.309, 24.173], [4.382, 4.198, 18.478], [2.805, 1.809, 22.586], [8.142, 8.932, 13.218], [4.555, 0.395, 23.071], [4.553, 5.643, 23.065], [8.146, 9.665, 19.187], [6.308, 7.055, 22.582], [4.545, 6.229, 21.018], [8.051, 1.762, 24.542], [1.046, 9.492, 19.117], [10.151, 9.461, 15.818], [2.78, 1.973, 20.428], [8.056, 7.012, 24.538], [1.054, 5.648, 23.068], [6.48, 6.982, 20.484], [1.051, 4.209, 24.598], [8.267, 2.762, 16.98], [6.217, 7.803, 15.722], [4.771, 9.007, 17.521], [4.554, 4.203, 24.592], [1.036, 4.465, 19.35], [1.038, 5.765, 20.947], [9.811, 1.811, 22.588], [2.806, 8.307, 24.171], [1.673, 8.76, 17.372], [2.757, 5.66, 18.97], [0.939, 8.181, 20.614], [8.067, 0.591, 20.823], [8.053, 4.204, 24.594], [8.069, 5.806, 20.957], [9.807, 9.781, 22.784], [8.122, 8.336, 20.744], [6.162, 0.6, 18.912], [6.304, 4.529, 22.779], [2.732, 6.974, 20.504], [6.497, 10.422, 14.974], [4.556, 7.01, 24.538], [2.804, 7.058, 22.584], [9.816, 7.061, 22.585], [1.619, 1.618, 16.544], [8.054, 5.644, 23.067], [3.043, 0.683, 18.591], [2.802, 4.531, 22.783], [8.055, 0.393, 23.071], [4.557, 9.452, 24.596], [8.054, 9.453, 24.597], [1.057, 9.457, 24.601], [1.208, 8.337, 15.499], [4.29, 2.564, 17.08], [8.144, 9.011, 15.623], [9.816, 5.553, 18.935], [0.681, 1.537, 13.018], [7.746, 5.487, 16.931], [4.732, 9.173, 15.628], [3.903, 0.353, 16.008], [10.112, 4.004, 13.803], [6.493, 10.19, 12.962], [6.315, 3.203, 18.552], [8.145, 3.067, 20.293], [5.536, 8.79, 20.404], [9.97, 1.312, 16.77], [10.154, 3.03, 18.652], [5.968, 5.654, 19.028], [9.756, 8.451, 18.802], [3.775, 7.498, 12.555], [6.475, 1.625, 16.87], [3.045, 8.791, 19.658], [6.281, 6.498, 17.242], [9.245, 1.61, 14.773], [3.38, 8.075, 15.013], [9.939, 0.416, 18.946], [4.594, 9.838, 19.314]]}, "structure_after_r2SCAN": {"cell_angstrom": [10.5, 10.5, 30.0], "elements": "Si Si Si O O Si O Si O O O O O Si O Si O Si O O O Si O O Si O O O O O Si Si Si O Si Si O Si O O O O Si O Si O O O O O Si Si O O O Si Si O O O Si O O Si O O O O O O O O O O Hf O Hf Hf Hf O O Hf O O O O O O Hf Hf O Hf Hf O O Hf Hf O O Hf Hf Hf O O O Hf O Hf O Hf Hf O O O O O Hf O O Hf O O O O O O O O O O Hf O O O O O Hf O O Hf O O O Hf O Dy O O O Nb O O Nb O O O Dy O O O Dy Dy O Nb O O O Nb", "tags": "011111111000010101011101111100100011001111100111110000000001000010010111211122221121122112212122121221212111221211121122111121211211222121222221111111111111111111111111", "positions_angstrom": [[6.223, 4.49, 6.767], [6.349, 4.299, 9.863], [8.634, 2.639, 10.785], [3.708, 2.9, 12.527], [9.223, 6.189, 12.88], [1.669, 5.538, 10.733], [0.715, 5.246, 9.486], [10.517, 5.302, 13.434], [1.102, 5.346, 12.221], [4.187, 0.811, 6.117], [7.568, 8.087, 6.218], [6.368, 3.982, 8.295], [7.666, 4.291, 6.019], [3.532, 0.863, 16.926], [9.73, 7.758, 7.7], [4.303, 1.428, 12.213], [4.166, 2.169, 8.311], [9.938, 2.063, 13.455], [9.373, 4.705, 7.954], [8.793, 2.01, 12.258], [3.299, 0.434, 12.982], [1.783, -0.079, 12.844], [4.89, 8.663, 6.572], [1.746, 9.054, 13.706], [8.834, 7.553, 12.056], [5.883, 5.798, 10.004], [7.636, 7.341, 11.013], [7.014, 10.097, 11.086], [3.679, 10.112, 8.41], [10.27, 10.38, 7.427], [7.434, 0.084, 9.572], [9.988, 9.17, 8.441], [6.169, 7.696, 7.027], [6.127, 0.39, 8.592], [6.232, 7.345, 10.164], [4.104, 4.219, 11.646], [9.416, 6.224, 5.67], [9.2, 7.764, 6.165], [10.088, 3.145, 10.33], [2.946, 4.599, 10.544], [3.101, 2.534, 18.602], [5.776, 1.17, 12.905], [1.078, 8.523, 10.591], [8.571, 9.499, 9.118], [10.389, 3.931, 8.966], [5.003, 8.06, 10.855], [8.134, 1.528, 9.741], [7.746, 3.972, 10.609], [2.055, 7.18, 10.726], [10.15, 8.076, 11.223], [9.216, 4.729, 6.324], [3.746, 9.859, 6.79], [6.428, 7.874, 8.651], [5.076, 3.48, 6.162], [2.205, 9.547, 6.25], [0.645, 10.102, 6.094], [0.906, 2.618, 6.424], [0.977, 9.071, 9.061], [0.717, 1.18, 5.622], [5.277, 3.508, 10.758], [3.995, 2.358, 6.691], [5.842, 6.102, 6.729], [2.51, 2.918, 6.298], [4.596, 0.791, 9.073], [4.385, 0.942, 10.658], [0.59, 2.769, 8.044], [10.373, 3.712, 5.748], [1.711, 9.776, 11.344], [10.183, 8.895, 5.399], [5.339, 4.706, 16.585], [5.326, 8.918, 13.273], [4.354, 5.538, 12.502], [10.329, 3.748, 22.587], [0.628, 6.153, 14.682], [8.831, 3.52, 18.369], [7.831, 7.473, 17.635], [1.58, -0.387, 22.88], [6.829, 7.521, 23.977], [3.325, 2.274, 23.979], [6.829, 8.995, 22.588], [8.471, 10.031, 17.093], [10.382, 1.149, 20.233], [6.828, 1.022, 22.394], [1.712, -0.182, 20.633], [4.964, -0.109, 20.712], [5.077, 0.978, 24.352], [1.578, 0.983, 24.352], [5.042, 2.452, 20.252], [6.822, 1.433, 20.213], [10.328, 2.276, 23.979], [3.33, 8.998, 22.593], [10.261, 6.369, 20.195], [6.825, 2.273, 23.979], [1.572, 2.375, 20.648], [1.578, 6.231, 24.353], [10.332, 7.525, 23.981], [4.903, 3.628, 18.259], [3.329, 1.025, 22.394], [8.332, 8.695, 13.15], [5.078, -0.389, 22.879], [5.076, 4.859, 22.872], [8.707, 8.972, 18.909], [6.832, 6.271, 22.39], [5.067, 5.444, 20.826], [8.574, 0.978, 24.35], [1.597, 8.845, 18.985], [10.482, 9.038, 15.669], [3.32, 1.283, 20.261], [8.579, 6.228, 24.346], [1.578, 4.864, 22.876], [6.974, 6.256, 20.356], [1.574, 3.425, 24.406], [8.77, 2.252, 16.919], [6.483, 7.208, 15.344], [5.28, 8.436, 17.296], [5.077, 3.419, 24.4], [1.578, 3.756, 19.158], [1.59, 5.028, 20.761], [10.334, 1.027, 22.396], [3.329, 7.523, 23.979], [2.128, 8.211, 17.185], [3.267, 5.016, 18.744], [1.507, 7.453, 20.44], [8.589, -0.17, 20.6], [8.577, 3.42, 24.402], [8.563, 5.033, 20.697], [10.331, 8.998, 22.592], [8.622, 7.538, 20.422], [6.546, 0.105, 18.676], [6.828, 3.745, 22.587], [3.265, 6.269, 20.308], [6.801, 9.994, 14.991], [5.08, 6.226, 24.346], [3.327, 6.274, 22.392], [10.339, 6.277, 22.393], [2.048, 1.122, 16.448], [8.577, 4.86, 22.875], [3.518, 0.03, 18.43], [3.325, 3.747, 22.59], [8.578, -0.391, 22.879], [5.08, 8.668, 24.404], [8.577, 8.67, 24.405], [1.581, 8.673, 24.409], [1.506, 7.881, 15.363], [4.793, 1.932, 16.926], [8.425, 8.49, 15.602], [10.394, 4.929, 18.724], [0.766, 1.18, 12.975], [8.237, 4.862, 16.725], [5.043, 8.632, 15.411], [4.178, -0.254, 15.854], [10.226, 3.698, 13.682], [6.743, 10.025, 12.982], [6.813, 2.758, 18.487], [8.671, 2.334, 20.139], [6.277, 8.11, 19.926], [10.395, 0.774, 16.584], [10.66, 2.386, 18.526], [6.381, 5.339, 18.692], [10.337, 7.801, 18.669], [3.742, 7.539, 12.44], [6.978, 1.155, 16.69], [3.636, 8.086, 19.487], [6.789, 5.9, 16.86], [9.342, 1.241, 14.666], [3.632, 7.59, 14.804], [10.499, -0.241, 18.721], [5.134, 9.204, 19.074]]}, "notes_on_the_results": {"known_limit": "Where our DFT code holds a lanthanide's 4f shell in the core, it uses pslibrary's PAW files with an added f projector. That projector was set by agreement with VASP, so a repeat in VASP isn't wholly independent. "}, "run_times": ["melt and quench of 2 cells with the learned potential PET-MAD, 64 runs (168 atoms): 1,987 to 5,715 s each on 4 vCPUs (AMD EPYC, Intel Xeon).", "r²SCAN relaxation in our DFT code, 127 runs (168 atoms): 121 to 622 s each on 16 vCPUs (AMD EPYC, Intel Xeon).", "HSE06 single point in our DFT code, 4 runs (168 atoms): 424 to 1,151 s each on 16 vCPUs (AMD EPYC, Intel Xeon)."]}